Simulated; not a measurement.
{"formula": "TlPuH2Br8", "space_group": "P-1", "property": "effective masses", "method": {"name": "r²SCAN+rVV10 without spin–orbit coupling or phonons, as the bare bands' conductivity masses, averaged over each edge's carriers at 300 K", "program": "The DFT code and BoltzTraP2 26.3.1", "known_error": "We have no test on magnets or on bands as narrow as its electrons', whose masses depend strongly on the functional, and whose real carriers often hop as small polarons."}, "notes": ["A carrier's mass is the harmonic mean over directions.", "The distance to the next band is the least at one k-point, among the states within 0.1 eV of the edge.", "The moments are held in their order, which a real crystal may have lost at 300 K. Another order, even of nearly the same energy, can halve or double a heavy mass.", "Values are capped at 50 mₑ. A heavier mass is only rough, and the interpolation's noise can make it far too light.", "In reality an actinide's 5f bands are much changed by spin–orbit coupling and by correlation, which are left out, so the figures for any edge that is made of them are only a rough guide.", "The remaining notes are on the crystal's structure and ground state.", "A partly filled 5f shell has several states in r²SCAN, and a calculation can end in one that is up to 0.1 eV per atom above the lowest, with another gap and another ranking of the magnetic orders.", "r²SCAN puts the filled 5f levels of plutonium too high and the empty ones too low, so the real gap may be much wider than r²SCAN's, as it was by 1.5 to 2 eV in our tests of three dioxides.", "r²SCAN+rVV10 can choose the wrong magnetic order, or give one to a crystal that really has none."], "caution": "Some of these results are doubtful; see the notes after them.", "structure": {"cell": {"a": 6.658, "b": 7.174, "c": 9.049, "alpha": 106.52, "beta": 86.48, "gamma": 115.08}, "sites": [["Tl", "1a", 0, 0, 0], ["Pu", "1b", 0, 0, 0.5], ["H", "2i", 0.4517, 0.552, 0.7806], ["Br", "2i", 0.0953, 0.7729, 0.2369], ["Br", "2i", 0.0309, 0.7421, 0.653], ["Br", "2i", 0.4326, 0.2597, 0.5726], ["Br", "2i", 0.4533, 0.7149, 0.92]], "relaxed_in": "r²SCAN+rVV10", "starting_structure": "a calculated one from the Alexandria database"}, "values": {"electron_mass_mₑ": "over 50", "electron_masses_by_direction_mₑ": {"at 7° from [110]": "over 50", "at 15° from [101]": "over 50", "at 16° from [1−1−1]": "over 50"}, "electron_density_of_states_mass_mₑ": 21, "effective_density_of_conduction_states_at_300_K_per_cm3": 2.5e+21, "distance_to_the_next_conduction_band_of_its_spin_eV": 0.11, "hole_mass_mₑ": 1.3, "hole_masses_by_direction_mₑ": {"at 3° from the normal to the ab plane": 0.58, "at 17° from a": 2.6, "at 13° from [110]": 7.9}, "hole_density_of_states_mass_mₑ": 2.4, "effective_density_of_valence_states_at_300_K_per_cm3": 9.1e+19, "distance_to_the_next_valence_band_of_its_spin_eV": 0.17}, "ground_state": {"method": "r²SCAN+rVV10", "program": "dft", "energy_above_hull_meV_per_atom": 70, "magnetic_order": "antiferromagnetic"}, "notes_on_the_results": {"notes": ["Electrons: 1700 mₑ at 7° from [110], 2400 at 15° from [101] and 7800 at 16° from [1−1−1], with a harmonic mean of 2700. Their density-of-states mass, with all bands and valleys, is 21.5 mₑ. At the edge's own wavevector, the next band of its spin lies 0.13 eV higher. Among the states within 0.1 eV of the edge, that vertical distance falls to about 0.11 eV.", "HSE06 puts a band edge in another valley, so the masses may differ from these.", "The gap of these bands, 0.56 eV, is well under HSE06's, 1.05, so their edges may be other states than the real ones, or have other shapes.", "The magnetic cell is twice as large as the crystal's primitive cell. That folds the bands, so the next band can be the same one, brought from another wavevector.", "The remaining notes are on the crystal's structure and ground state.", "The ground state's moments on plutonium are the spins alone, without the orbital moments that spin–orbit coupling brings. The real moments on plutonium, and their order, may be quite different, or they may vanish."]}, "run_times": {"this_property": ["r²SCAN+rVV10 single point with band energies, 6 runs (24 atoms, 60 k-points, spin-polarised): from 7.7 min (bands at 320 k-points) to 19 min (bands at 261 k-points) on 16 vCPUs, summing to 82 min.", "BoltzTraP2, band interpolation and Boltzmann transport (24 atoms, 16 bands, 559 irreducible k-points): 8 s on 4 vCPUs (AMD EPYC).", "Together these used 22 vCPU-hours."]}}